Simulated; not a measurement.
{"formula": "Bi2CoGaO6", "space_group": "Cm", "property": "magnetic ground state among collinear orders", "method": {"name": "r²SCAN+U (U = 2.3 eV on Co)", "program": "dft", "known_error": "On oxides and halides with a U in our tests, it told rightly whether a magnet has a net moment or is an antiferromagnet in 158 of 184, missed measured ordered moments by 0.3 μB on average, and gave an order to 10 of 11 that really have none. Its competing phases and elements may have used any of our builds. Put on one zero, their energies agreed within 0.13 meV per atom in nine of ten, but about one magnetic run in fifty ended in another state."}, "notes": ["The moments are spins alone, and a site's is that within a sphere whose radius is about 0.4 of its atom's shortest bond.", "A label such as O5 counts that element's sites, in the structure's order.", "The values with spin–orbit coupling rest on a further run, with no atom moved and the spins started along c. All the others leave it out.", "In our tests on oxides, the gap in r²SCAN with a U missed measured ones by 0.5 eV on average, and was about as often too wide as too narrow.", "With spin–orbit coupling a gap in r²SCAN+U is usually too narrow, so it needn't be nearer the real one than the gap without.", "With a U, an order of the d orbitals can distort a crystal far more than it really does."], "caution": "Some of these results are doubtful; see the notes after them.", "values": {"magnetic_order": "antiferromagnetic", "kind_of_order_is_decided_in_this_method": true, "net_moment_μB_per_formula_unit": 0.0, "site_moments_μB": {"Co": [2.76, -2.76], "O5": [0.08, -0.08], "O3": [0.08, -0.08], "O4": [0.38, -0.38], "O2": [0.06, -0.06]}, "with_spin_orbit": {"sizes_of_spin_moments_μB": {"Co": 2.76, "O": {"from": 0.0, "to": 0.39}}}, "without_it_on_the_same_k_points": {"sizes_of_spin_moments_μB": {"Co": 2.76, "O": {"from": 0.0, "to": 0.38}}}, "list_of_orders": [{"order": "the ground state's order (spins opposed in all of the Co–Co pairs at 5.26 Å and all at 5.93 Å)", "energy_meV_per_magnetic_atom": -23}, {"order": "spins opposed in all of the Co–Co pairs at 5.26 Å and none at 5.93 Å", "energy_meV_per_magnetic_atom": -23}, {"order": "spins opposed in half of the Co–Co pairs at 5.26 Å and all at 5.93 Å", "energy_meV_per_magnetic_atom": -17.1}, {"order": "spins opposed in none of the Co–Co pairs at 5.26 Å and all at 5.93 Å", "energy_meV_per_magnetic_atom": -16.3}, {"order": "parallel spins", "energy_meV_per_magnetic_atom": 0}]}, "structure": {"cell": {"a": 7.486, "b": 7.397, "c": 5.933, "beta": 126.72}, "sites": [["Bi", "4b", 0, 0.244, 0], ["Co", "2a", 0.4493, 0, 0.4356], ["Ga", "2a", 0.9373, 0, 0.4269], ["O", "2a", 0.1055, 0, 0.8086], ["O", "2a", 0.1219, 0, 0.2906], ["O", "2a", 0.6218, 0, 0.2796], ["O", "2a", 0.6272, 0, 0.8024], ["O", "4b", 0.3687, 0.2517, 0.2805]], "relaxed_in": "r²SCAN+U (U = 2.3 eV on Co)", "starting_structure": "a calculated one from the Alexandria database"}, "ground_state": {"method": "r²SCAN+U", "program": "dft", "energy_above_hull_meV_per_atom": 46}, "notes_on_the_results": {"notes": ["By their coarse meshes of k-points, the list's energies can be several meV off.", "The crystal's relaxation began in space group R3 with 10 atoms in the primitive cell, and didn't keep that symmetry.", "Spins are opposed in all of the Co–Co pairs at 5.26 Å and in all at 5.93 Å.", "This is the lowest state found from 15 collinear starts. The list's distances and energies, per Co, are from rougher runs with fewer k-points, on one structure close to the final one. With the two compared states relaxed and with the full k-points, this state lies 23 meV per Co below parallel spins. The list leaves out further states, from −14.2 up.", "The electrons with a U may settle in several states, and this is the lowest that a search found in this cell. The orbitals with a U have less symmetry than the starting structure, and the atoms were free to follow."]}}